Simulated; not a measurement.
{"formula": "Sc2Rh5AuB2", "space_group": "P4/mbm", "property": "plasma frequency and Fermi velocity", "method": {"name": "r²SCAN", "program": "The DFT code and BoltzTraP2 26.3.1", "known_error": "In our tests on 28 metals, its plasma frequencies missed the measured ones by 13% in the median and were mostly too high, most of all in the magnets Fe and FeSn, at 1.7 and 2.6 times the measured."}, "notes": ["BoltzTraP2 interpolated the bands from 210 irreducible k-points. The sums over the Fermi surface are at 300 K, without spin–orbit coupling. The plasma frequency is Drude's, unscreened. All electrons are taken to have one mean free path λ, which isn't calculated. Correlations that make electrons heavier are left out."], "values": {"plasma_frequency_eV": 3.84, "rms_fermi_velocity_1e5_m_per_s": 4.22, "resistivity_times_mean_free_path_1e-16_ohm_m2": 14.8, "lowest_plasma_frequency_eV": 2.25, "highest_plasma_frequency_eV": 5.84, "resistivity_times_mean_free_path_along_best_axis_1e-16_ohm_m2": 6.47, "resistivity_times_mean_free_path_along_worst_axis_1e-16_ohm_m2": 41.3}, "structure": {"cell": {"a": 9.365, "c": 3.125}, "sites": [["Sc", "4g", 0.1756, 0.6756, 0], ["Rh", "2c", 0, 0.5, 0.5], ["Rh", "8j", 0.0721, 0.2246, 0.5], ["Au", "2a", 0, 0, 0], ["B", "4g", 0.3757, 0.8757, 0]], "relaxed_in": "r²SCAN", "starting_structure": "a calculated one from the Alexandria database"}, "ground_state": {"method": "r²SCAN", "program": "dft", "energy_above_hull_meV_per_atom": 24, "magnetic_order": "none"}, "notes_on_the_results": {"notes": ["The plasma frequency is 2.25 eV in the ab plane and 5.84 along c, with a root mean square of 3.84. On their own k-mesh, these sums have 0.43 states per eV and atom at the Fermi level.", "The resistivity times λ is 41.3 × 10⁻¹⁶ Ω m² in the ab plane and 6.47 along c, with a harmonic mean of 14.8."]}, "run_times": {"this_property": ["r²SCAN single point with band energies, 5 runs (20 atoms, 162 k-points): from 14 s (bands at 90 k-points) to 71 s (bands at 320 k-points) on 16 vCPUs (Intel Xeon), summing to 3.4 min.", "BoltzTraP2, band interpolation and Boltzmann transport, 3 runs (20 atoms, 14 bands): from 2 s (42 irreducible k-points) to 4 s (210 irreducible k-points) on 4 vCPUs (AMD EPYC), summing to 9 s.", "Together these used 55 vCPU-minutes."]}}